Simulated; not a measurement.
{"material": "amorphous SiO₂/largely crystalline HfO₂ with an oxide layer of 75% Sm and 25% Rb", "family": "dipole layers between amorphous silica and largely crystalline hafnia", "design": {"dopant": "Rb", "codopant": "Sm", "share": 75}, "added_cations_1e14_per_cm2": {"Rb": 1.81, "Sm": 5.44}, "method": "Learned potentials made this structure. NEP89 quenched the two films, and PET-MAD relaxed them, and then, with every mass set to 25 u, melted the middle of the stack at 5000 K, held it at 3200 K for 4.5 ps, cooled it to 1400 K in 9 ps and then to 100 K, and relaxed it. r²SCAN in our DFT code at 500 eV (PAW, Γ point, dipole correction) then relaxed it for up to 12 steps, towards 0.12 eV/Å. Atoms tagged 0 stayed where the potentials put them, and those tagged 2 moved as one body. The undoped stacks' and crystalline oxides' values were calculated beforehand in our DFT code, with the same PAW files. A threshold shift is the vacuum step of a blank, which is the same stack with a layer of HfO₂, less this stack's. The learned potential is poor for open 4f shells, so it melted Y in place of Sm, and only the DFT relaxation tells the two apart. There Sm is trivalent, with its 4f electrons held in the core, so their levels are left out of the gap.", "check_against_measurements": "This method missed its check: for six elements, differences between mean shifts were 0.32 V off, where 0.25 was allowed and predicting no change gives 0.44. That supports a large change's direction, and not its size. The other quantities are unchecked. No measured shift was compared for Rb. No measured shift was compared for Sm.", "limits": "There is no silicon channel, gate metal or fixed charge, and the layer was put at the interface by hand. The potentials have no explicit long-range electrostatics. PET-MAD's energies favour large dipoles more than r²SCAN's do, so it probably exaggerates differences between layers. The slab's free faces can set its gap. The melt's height is fixed by an assumed volume for each oxide, which the added thickness mostly repeats.", "note": "This is one small glass. Its step scatters from glass to glass by 0.6 to 1.2 V, depending on the layer, so only the mean of many is a prediction. A state's shares are as our DFT code divides it among the atoms, and another division would give other shares.", "caution": "Some of these results are doubtful; see the notes after them.", "zero_of_the_shifts": "The blank only adds HfO₂ to HfO₂, which should shift nothing, yet its vacuum step lies 0.26 ± 0.05 V from that of the stack with no layer, for an unknown cause. So the zero of these shifts is unsure by about that much, and those from the blank were mostly more negative than the measured ones.", "threshold_shift_of_all_cells_V": {"mean": -0.799, "standard_error": 0.088, "cells": 126, "mean_from_the_stack_with_no_layer": -0.53}, "r2SCAN": {"vacuum_step_hafnia_less_silica_eV": 0.643, "slab_gap_eV": 3.327, "highest_filled_state_shares": {"O": 0.95, "Si": 0.0, "Hf": 0.04, "Rb": 0.0, "Sm": 0.0}, "lowest_empty_state_shares": {"O": 0.59, "Si": 0.11, "Hf": 0.02, "Rb": 0.17, "Sm": 0.12}, "threshold_shift_V": -1.872, "largest_force_left_eV_per_angstrom": 0.065, "dopants": {"Rb": {"effective_coordination_number": 5.48, "oxygen_bond_angstrom": 3.08, "share_of_its_oxygens_on_Si": 0.77, "share_of_its_oxygens_on_Hf": 0.15}, "Sm": {"effective_coordination_number": 4.91, "oxygen_bond_angstrom": 2.306, "share_of_its_oxygens_on_Si": 0.2, "share_of_its_oxygens_on_Hf": 0.65}}, "Si_O_Si_bridges": 46, "oxygens_on_one_Si": 4, "O_O_bonds": 0}, "structure_from_the_learned_potentials": {"cell_angstrom": [10.5, 10.5, 29.0], "elements": "O Si O O Si Si O O O O O Si O Si O Si O O Si O O O O Si Si O Si O Si O Si O O O Si Si O O Si O O O Si O Si O Si Si Si O O O Si Si O O O Si O O O O O O O Si O O O O O O O O O Hf Hf O O O O O O O O Hf O O O O O O O Hf O O O O O O Hf Hf O O O O Hf O Hf Hf O O O Hf Hf O O O O Hf O O O Hf O Hf O O O Hf Hf Hf O Hf O Hf O Hf Hf Hf Hf O O Hf Rb O O O Sm O Sm O Sm O Rb O O O Sm O Sm Sm", "tags": "100000110010011000101101101111001010101110010001001100001110001000001010212211122222122112221212211112211111122111121221112122222222221111221111111111111111111111", "positions_angstrom": [[8.615, 9.192, 9.409], [5.124, 1.172, 6.039], [5.323, 3.706, 8.377], [8.865, 1.651, 5.742], [7.66, 2.62, 6.261], [10.136, 1.412, 6.712], [8.164, 1.91, 12.331], [3.699, 0.42, 10.354], [8.237, 4.099, 6.008], [4.528, 6.225, 8.383], [0.204, 8.446, 12.212], [8.641, 9.618, 7.869], [7.549, 8.554, 5.017], [3.449, 0.944, 11.93], [2.869, 2.502, 11.759], [0.167, 6.698, 8.403], [8.772, 8.165, 7.167], [3.753, 8.69, 8.844], [2.83, 10.011, 9.299], [9.89, 0.076, 7.59], [9.608, 4.17, 10.048], [4.692, 1.058, 12.91], [0.75, 8.021, 7.607], [9.4, 7.51, 12.611], [0.916, 9.848, 11.71], [2.434, 0.303, 7.902], [7.438, 8.824, 10.448], [8.034, 7.921, 11.665], [2.173, 3.465, 10.675], [3.275, 4.192, 9.713], [5.025, 7.752, 8.427], [9.002, 6.321, 5.198], [6.411, 2.083, 10.149], [10.246, 2.674, 7.74], [9.558, 1.38, 13.221], [6.013, 2.256, 8.574], [10.298, 0.483, 12.008], [3.163, 4.462, 6.979], [10.07, 2.716, 9.383], [1.341, 4.72, 11.319], [7.106, 10.303, 11.04], [3.552, 1.296, 5.658], [1.809, 5.321, 6.677], [2.275, 10.379, 12.496], [9.44, 5.14, 6.226], [1.423, 5.681, 8.23], [2.34, 0.419, 6.293], [10.419, 5.347, 10.892], [8.935, 7.883, 5.558], [7.305, 10.165, 7.144], [1.456, 9.641, 10.148], [0.002, 2.557, 13.765], [4.047, 4.688, 8.371], [1.264, 8.144, 6.057], [5.156, 1.198, 7.677], [0.493, 4.634, 5.957], [6.225, 8.008, 9.62], [7.707, 1.332, 10.89], [8.984, 1.611, 9.883], [9.471, 5.82, 7.704], [0.996, 1.225, 5.887], [10.416, 8.448, 5.154], [9.596, 5.912, 12.152], [2.024, 6.709, 5.811], [6.22, 2.295, 5.549], [6.49, 9.203, 6.096], [7.465, 2.416, 7.865], [5.609, 8.139, 6.951], [10.418, 6.721, 9.977], [2.268, 9.375, 5.77], [1.098, 2.525, 9.89], [5.518, 10.246, 5.361], [4.285, 5.049, 23.933], [2.483, 3.249, 18.145], [6.77, 10.298, 22.165], [8.245, 3.298, 23.552], [9.215, 6.756, 19.874], [5.398, 10.105, 18.229], [0.05, 6.806, 18.344], [1.52, 3.295, 22.167], [4.287, 8.547, 23.93], [6.767, 3.299, 22.17], [9.492, 3.307, 21.965], [4.288, 1.548, 23.93], [7.993, 6.47, 18.096], [5.655, 5.049, 22.46], [4.245, 10.3, 21.973], [2.984, 1.415, 15.22], [7.752, 3.369, 18.28], [1.52, 6.795, 22.169], [1.845, 1.543, 23.98], [9.54, 1.55, 23.919], [2.824, 1.451, 19.928], [0.406, 5.046, 22.452], [6.103, 1.684, 16.353], [7.099, 8.549, 23.981], [1.844, 5.043, 23.982], [0.009, 10.265, 18.559], [2.856, 5.038, 19.955], [5.319, 1.531, 20.133], [1.26, 1.558, 18.567], [0.409, 8.544, 22.449], [4.241, 6.8, 21.974], [5.371, 5.147, 20.347], [8.086, 8.558, 19.78], [9.088, 7.451, 14.158], [6.499, 1.671, 18.292], [2.602, 6.809, 18.171], [6.755, 8.543, 18.261], [0.41, 1.544, 22.449], [7.1, 1.547, 23.98], [0.48, 8.736, 16.485], [5.23, 3.512, 18.328], [9.065, 10.43, 19.927], [3.89, 3.246, 19.785], [1.845, 8.546, 23.98], [2.83, 8.546, 20.031], [6.769, 6.798, 22.17], [1.522, 10.296, 22.164], [1.309, 4.974, 18.546], [5.407, 6.793, 18.205], [5.37, 8.502, 20.288], [9.538, 5.05, 23.926], [9.135, 3.288, 19.878], [9.54, 8.547, 23.921], [8.246, 6.796, 23.553], [4.24, 3.304, 21.975], [9.492, 6.799, 21.964], [7.098, 5.048, 23.983], [2.99, 3.294, 23.559], [8.246, 10.297, 23.55], [5.657, 1.548, 22.458], [9.496, 10.299, 21.964], [2.992, 10.294, 23.556], [0.112, 8.436, 20.346], [6.63, 5.033, 18.759], [0.012, 3.309, 18.408], [4.026, 6.836, 19.809], [2.992, 6.794, 23.559], [5.658, 8.549, 22.458], [4.053, 10.23, 19.748], [8.042, 5.056, 20.231], [0.107, 5.095, 20.286], [1.284, 8.53, 18.664], [6.419, 9.471, 14.234], [1.152, 5.2, 16.412], [0.699, 1.312, 16.576], [2.553, 10.161, 18.054], [1.492, 3.054, 15.395], [9.004, 0.413, 14.379], [3.188, 6.178, 16.095], [8.009, 1.621, 20.151], [9.394, 10.436, 16.469], [3.402, 8.125, 15.349], [6.964, 5.138, 10.726], [3.556, 4.199, 15.096], [0.075, 1.577, 20.316], [7.922, 8.595, 16.593], [4.764, 2.381, 14.826], [7.931, 0.156, 18.14], [2.37, 9.929, 15.83], [9.505, 7.069, 16.321]]}, "structure_after_r2SCAN": {"cell_angstrom": [10.5, 10.5, 29.0], "elements": "O Si O O Si Si O O O O O Si O Si O Si O O Si O O O O Si Si O Si O Si O Si O O O Si Si O O Si O O O Si O Si O Si Si Si O O O Si Si O O O Si O O O O O O O Si O O O O O O O O O Hf Hf O O O O O O O O Hf O O O O O O O Hf O O O O O O Hf Hf O O O O Hf O Hf Hf O O O Hf Hf O O O O Hf O O O Hf O Hf O O O Hf Hf Hf O Hf O Hf O Hf Hf Hf Hf O O Hf Rb O O O Sm O Sm O Sm O Rb O O O Sm O Sm Sm", "tags": "100000110010011000101101101111001010101110010001001100001110001000001010212211122222122112221212211112211111122111121221112122222222221111221111111111111111111111", "positions_angstrom": [[8.627, 9.18, 9.396], [5.124, 1.172, 6.039], [5.323, 3.706, 8.377], [8.865, 1.651, 5.742], [7.66, 2.62, 6.261], [10.136, 1.412, 6.712], [8.053, 1.928, 12.208], [3.611, 0.4, 10.329], [8.237, 4.099, 6.008], [4.528, 6.225, 8.383], [0.121, 8.41, 12.162], [8.641, 9.618, 7.869], [7.549, 8.554, 5.017], [3.325, 0.903, 11.89], [2.821, 2.484, 11.735], [0.167, 6.698, 8.403], [8.772, 8.165, 7.167], [3.753, 8.69, 8.844], [2.792, 9.971, 9.276], [9.89, 0.076, 7.59], [9.559, 4.147, 10.039], [4.569, 0.936, 12.857], [0.75, 8.021, 7.607], [9.294, 7.493, 12.518], [0.799, 9.799, 11.59], [2.434, 0.303, 7.902], [7.411, 8.789, 10.38], [7.975, 7.826, 11.534], [2.134, 3.446, 10.648], [3.242, 4.161, 9.683], [5.025, 7.752, 8.427], [9.002, 6.321, 5.198], [6.343, 2.044, 10.134], [10.246, 2.674, 7.74], [9.391, 1.244, 13.04], [6.013, 2.256, 8.574], [10.154, 0.418, 11.777], [3.163, 4.462, 6.979], [10.026, 2.698, 9.378], [1.312, 4.71, 11.279], [7.051, 10.26, 10.955], [3.552, 1.296, 5.658], [1.809, 5.321, 6.677], [2.116, 10.362, 12.413], [9.44, 5.14, 6.226], [1.423, 5.681, 8.23], [2.34, 0.419, 6.293], [10.38, 5.324, 10.867], [8.935, 7.883, 5.558], [7.305, 10.165, 7.144], [1.405, 9.548, 10.065], [-0.196, 2.418, 13.583], [4.047, 4.688, 8.371], [1.264, 8.144, 6.057], [5.156, 1.198, 7.677], [0.493, 4.634, 5.957], [6.2, 8.018, 9.57], [7.645, 1.275, 10.804], [8.913, 1.588, 9.796], [9.471, 5.82, 7.704], [0.996, 1.225, 5.887], [10.416, 8.448, 5.154], [9.573, 5.88, 12.139], [2.024, 6.709, 5.811], [6.22, 2.295, 5.549], [6.49, 9.203, 6.096], [7.465, 2.416, 7.865], [5.609, 8.139, 6.951], [10.408, 6.706, 9.97], [2.268, 9.375, 5.77], [1.052, 2.496, 9.887], [5.518, 10.246, 5.361], [3.528, 4.626, 23.652], [1.83, 2.862, 17.821], [6.013, 9.875, 21.884], [7.488, 2.876, 23.271], [8.464, 6.32, 19.626], [4.707, 9.736, 17.958], [-0.634, 6.398, 18.166], [0.763, 2.872, 21.886], [3.531, 8.124, 23.649], [6.01, 2.876, 21.889], [8.735, 2.884, 21.684], [3.531, 1.125, 23.649], [7.249, 6.07, 17.857], [4.898, 4.626, 22.179], [3.488, 9.877, 21.692], [2.754, 1.105, 15.204], [7.112, 2.982, 18.014], [0.763, 6.372, 21.888], [1.088, 1.12, 23.699], [8.783, 1.127, 23.638], [2.14, 1.083, 19.654], [-0.35, 4.623, 22.171], [6.077, 1.106, 16.138], [6.342, 8.126, 23.7], [1.088, 4.62, 23.701], [-0.676, 9.906, 18.251], [2.162, 4.613, 19.665], [4.632, 1.116, 19.908], [0.59, 1.156, 18.305], [-0.347, 8.121, 22.168], [3.484, 6.378, 21.693], [4.642, 4.672, 20.025], [7.362, 8.082, 19.57], [8.807, 7.458, 14.002], [5.939, 1.191, 18.148], [1.887, 6.486, 18.0], [6.109, 8.164, 17.991], [-0.347, 1.122, 22.168], [6.344, 1.124, 23.699], [-0.081, 8.307, 16.313], [4.591, 2.963, 17.968], [8.422, 9.938, 19.663], [3.234, 2.832, 19.479], [1.088, 8.123, 23.699], [2.122, 8.166, 19.83], [6.012, 6.375, 21.889], [0.766, 9.873, 21.882], [0.637, 4.598, 18.3], [4.609, 6.281, 17.831], [4.664, 8.054, 19.954], [8.781, 4.628, 23.645], [8.481, 2.887, 19.589], [8.783, 8.124, 23.64], [7.489, 6.374, 23.272], [3.483, 2.881, 21.694], [8.736, 6.376, 21.683], [6.341, 4.625, 23.702], [2.234, 2.871, 23.278], [7.489, 9.874, 23.269], [4.9, 1.125, 22.177], [8.739, 9.876, 21.683], [2.235, 9.871, 23.275], [-0.645, 8.104, 20.064], [5.935, 4.588, 18.475], [-0.64, 2.908, 18.102], [3.314, 6.442, 19.554], [2.235, 6.371, 23.278], [4.901, 8.126, 22.177], [3.354, 9.832, 19.484], [7.313, 4.626, 19.967], [-0.623, 4.646, 20.01], [0.602, 8.153, 18.433], [5.712, 9.091, 14.085], [0.587, 4.922, 16.208], [0.197, 0.894, 16.287], [1.895, 9.771, 17.864], [1.191, 2.806, 15.357], [8.777, 0.157, 14.018], [2.904, 5.961, 16.026], [7.337, 1.185, 19.784], [8.693, 10.048, 16.158], [3.112, 7.889, 15.099], [6.947, 4.68, 11.53], [3.292, 3.984, 15.011], [-0.63, 1.17, 20.034], [7.238, 8.131, 16.284], [4.569, 2.125, 14.884], [7.215, -0.479, 17.985], [1.844, 9.629, 15.588], [8.989, 6.574, 16.083]]}, "notes_on_the_results": {"known_limit": "Where our DFT code holds a lanthanide's 4f shell in the core, it uses pslibrary's PAW files with an added f projector. That projector was set by agreement with VASP, so a repeat in VASP isn't wholly independent. "}, "run_times": ["melt and quench of 2 cells with the learned potential PET-MAD, 64 runs (162 atoms): 2,104 to 6,999 s each on 4 vCPUs (AMD EPYC, Intel Xeon).", "r²SCAN relaxation in our DFT code, 127 runs (162 atoms): 196 to 1,359 s each on 16 vCPUs (AMD EPYC, Intel Xeon).", "HSE06 single point in our DFT code, 4 runs (162 atoms): 490 to 1,117 s each on 16 vCPUs (AMD EPYC, Intel Xeon)."]}